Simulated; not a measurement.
{"formula": "LaPt4Sn2", "space_group": "I4/mcm", "property": "relaxed structure and formation energy", "method": {"name": "r²SCAN", "program": "our DFT code", "known_error": "On alloys and other crystals with few anions or none in our tests, it missed measured formation enthalpies by 0.05 eV per atom and volumes by 1.5% on average. Its competing phases and elements may have used any of our builds. Put on one zero, their energies agreed within 0.13 meV per atom in nine of ten, but about one magnetic run in fifty ended in another state."}, "notes": ["A learned potential took the relaxation's first steps, and DFT finished it. No distortion of lower symmetry was looked for, except any that an order of spins or orbitals brings, so the crystal may be unstable against one.", "The values with spin–orbit coupling rest on a further run, with no atom moved. All the others leave it out. In our tests on six compounds, our DFT code and VASP differed by 0.01 eV per atom on average in the coupling's effect on the formation energy.", "The hull is built from a list of measured and predicted phases of these elements, in the same method. Most of those were relaxed by a learned potential and then loosely by DFT, which in a few left the potential's cell as it was.", "In our tests the cohesive energies of 22 transition metals missed by 0.4 eV per atom on average, and a compound carries its elements' errors in proportion.", "The states at the Fermi level are averaged over about 0.1 eV.", "The formation energy is relative to double hcp La, fcc Pt and grey Sn.", "Our list of phases has no other structure of this formula, so none was compared.", "r²SCAN puts grey tin, the reference for Sn, about 0.1 eV per atom too far below white tin, the metal (against the real difference in Mehl et al., arXiv:2010.07168). So a metal's formation energy can be about 0.1 eV too high for each Sn atom, as our fit to measured intermetallics also finds, with a wide scatter. That changes its energy above the hull only where elemental Sn is a competing phase."], "structure": {"cell": {"a": 7.921, "c": 9.059}, "sites": [["La", "4a", 0, 0, 0.25], ["Pt", "16l", 0.1424, 0.6424, 0.158], ["Sn", "8h", 0.3433, 0.8433, 0]], "relaxed_in": "r²SCAN", "before_relaxation": {"source": "a guess, made by putting other elements into another crystal's structure, and relaxing or resizing it with learned potentials", "space_group": "I4/mcm", "cell": {"a": 7.935, "c": 9.041}, "sites": [["La", "4a", 0, 0, 0.25], ["Pt", "16l", 0.1452, 0.6452, 0.1584], ["Sn", "8h", 0.3472, 0.8472, 0]]}}, "values": {"formation_energy_eV_per_atom": -0.771, "energy_above_hull_meV_per_atom": 97, "cohesive_energy_eV_per_atom": 5.51, "band_gap_eV": 0.0, "states_at_fermi_level_per_eV_per_atom": 0.33, "unenhanced_sommerfeld_coefficient_mJ_per_K2_per_mol_of_atoms": 0.78, "density_g_per_cm3": 13.52, "volume_Å3_per_atom": 20.3, "magnetic_order": "none", "formation_energy_with_spin_orbit_eV_per_atom": -0.732, "band_gap_with_spin_orbit_eV": 0.0, "states_at_fermi_level_with_spin_orbit_per_eV_per_atom": 0.35, "dimensions_of_bonding": 3, "is_polar": false, "nearest_neighbours_Å": {"Pt–Sn": 2.67, "La–Pt": 3.16}, "neighbours": {"La": "8 Pt at 3.16 Å and 8 Sn at 3.75 Å", "Pt": "4 Sn (1 at 2.67, 2 at 2.77 and 1 at 3.10 Å), 4 Pt (2 at 2.81, 1 at 2.86 and 1 at 2.93 Å) and 2 La at 3.16 Å", "Sn": "8 Pt (2 at 2.67, 4 at 2.77 and 2 at 3.10 Å), 1 Sn at 3.51 Å and 4 La at 3.75 Å"}, "lowest_mixture_of_other_formulas": [{"formula": "La3Pt8Sn3", "space_group": "C2/m", "share_of_atoms": 0.545, "formation_energy_eV_per_atom": -1.008, "structure_is_by_analogy": true}, {"formula": "PtSn", "space_group": "P6_3/mmc", "share_of_atoms": 0.338, "formation_energy_eV_per_atom": -0.607, "structure_is_from": "the Materials Project"}, {"formula": "La2Pt7", "space_group": "R-3m", "share_of_atoms": 0.117, "formation_energy_eV_per_atom": -0.962, "structure_is_by_analogy": true}], "energy_above_that_mixture_meV_per_atom": 97}, "notes_on_the_results": {"notes": ["The relaxed crystal is itself among the listed phases, one built by analogy with a form of LaNi₄Sn₂.", "No lower state came from starting with parallel spins."]}, "run_times": {"relaxation_and_ground_state": ["The learned potential PET-MAD, first guess at the structure, which DFT may not use (14 atoms): 9 s on 4 vCPUs (AMD EPYC).", "Our DFT code, r²SCAN single point, 5 runs (14 atoms): from 13 s (5×5×5 k-mesh, light settings) to 32 s (5×5×5 k-mesh, spin-polarised, light settings) on 4 vCPUs (Intel Xeon), summing to 2.0 min.", "Our DFT code, r²SCAN relaxation (14 atoms, 5×5×5 k-mesh, 5 steps): 8 s on 16 vCPUs (Intel Xeon).", "Our DFT code, r²SCAN single point with band energies (14 atoms, 192 k-points, bands at 94 k-points): 14 s on 16 vCPUs (Intel Xeon).", "Our DFT code, r²SCAN single point with density of states (14 atoms, 4×4×4 k-mesh, 8×8×8 k-mesh for the density of states): 12 s on 16 vCPUs (Intel Xeon).", "Our DFT code, r²SCAN+SOC single point with density of states (14 atoms, 4×4×4 k-mesh, 8×8×8 k-mesh for the density of states): 19 s on 16 vCPUs (Intel Xeon).", "Together these used 23 vCPU-minutes."]}}